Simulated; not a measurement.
{"property": "migration barrier, by several methods", "host": "SiC", "host_structure": "3C", "defect": "interstitial Br", "charge": 1, "unpaired_electrons": 0, "definition": "The highest point of the lowest path that was found on which the guest can travel without end in at least one direction, counted from the defect's lowest form (a form is a relaxed local minimum), at a fixed charge and spin. As for diffusion in equilibrium, the path needn't pass through that form, though a guest that starts there has to get out of it first. The guest may take a host atom's site while that atom stays beside it (within 3.3 Å for the lowest form, unless the path has a lower one, and about 4.7 Å on the way, or 0.3 Å more in the larger cell). It leaves out the energy to form the defect, and any trapping at others. That path is r²SCAN's, for travel in all three dimensions. A rough first look in r²SCAN tried the charges +1 and −1. This one was taken as the lowest of those over part of the gap. It needn't be the stable one at a given Fermi level.", "in_every_method": "The structures are r²SCAN's, in fixed supercells on the host's r²SCAN lattice, and the other methods' values are at those. A method shares the doubts of those that it builds on. There is no zero-point, thermal or spin–orbit term, and the two functionals have no added dispersion term. The values are for supercells with no spin polarisation, and a state with opposite moments on two parts of the defect can be lower. A charged cell has a uniform background, and no correction, which would nearly cancel in a barrier.", "check_against_measurements": "Only the two functionals were set against measurements of anything like this defect. The search can miss a lower form or path, which no later method would mend, and a measured barrier can include trapping or be along a harder direction.", "methods": [{"method": "r²SCAN", "program": "dft", "how": "Plane-wave PAW DFT, on the host's r²SCAN lattice, with the supercell fixed and all atoms free. Forms were relaxed from many starts and joined by climbing-image elastic bands, in r²SCAN at 420 eV, in 128 sites with one mean-value k-point. The search then went on from its low forms and hops in 250 sites with one mean-value k-point. In all it took 122 relaxations and 124 bands in r²SCAN. r²SCAN's barrier is from single points on the deciding structures, at 520 eV with 2×2×2 k-points. Those runs were made earlier, and aren't among the times below.", "known_error": "It missed 10 loosely measured barriers of interstitials, most in nitrides, by 0.43 eV on average (at worst 1.15 too low).", "doubts": ["Some of these results are doubtful; see the notes after them."], "barrier_eV": 1.43, "notes_on_the_results": {"doubts": ["r²SCAN's barrier changed by -0.31 eV from the smaller supercell to the larger, so it may not be converged in the cell's size.", "In r²SCAN a form with the displaced host atom further from the guest, or the host further rearranged, lies up to 0.4 eV below the lowest compact form. It isn't the zero here, so the barrier may be too low by that much, or the defect may break up before it travels."]}}, {"method": "HSE06", "program": "dft", "how": "r²SCAN's value, plus the change from r²SCAN to HSE06 in self-consistent single points, in 128 sites at 520 eV with one mean-value k-point.", "known_error": "With its own structures it did about as well as r²SCAN on those.", "barrier_eV": 1.49}, {"method": "RPA+ on r²SCAN's orbitals", "program": "dft", "how": "r²SCAN's value, plus the change from r²SCAN to exact exchange with random-phase correlation and a local short-range correction, evaluated once on r²SCAN's orbitals. That is for the whole cell of 128 sites at 500 eV, without the cores' correlation, at the one k-point (½, ½, 0).", "known_error": "It wasn't checked on this sort of defect, and was no nearer than r²SCAN to other guests' measured barriers. Another k-point moved its change by up to 0.24 eV in a test with a small gap, and by 0.03 or less in four others.", "barrier_eV": 1.51, "each_run_with_its_scf": ["23.3 minutes on 32 vCPUs, with 24 GiB", "23.4 minutes on 32 vCPUs, with 24 GiB"]}, {"method": "RPA+ on HSE06's orbitals", "program": "dft", "how": "HSE06's value, plus the change from HSE06 to exact exchange with random-phase correlation and a local short-range correction, evaluated once on HSE06's orbitals. That is for the whole cell of 128 sites at 500 eV, without the cores' correlation, at the one k-point (½, ½, 0).", "known_error": "It wasn't checked on this sort of defect, and was no nearer than r²SCAN to other guests' measured barriers. Other k-points moved its change by up to 0.05 eV in five hops in Si and Ge.", "barrier_eV": 1.51, "each_run_with_its_scf": ["27.0 minutes on 32 vCPUs, with 38 GiB", "30.8 minutes on 32 vCPUs, with 38 GiB"]}, {"method": "CCSD(T) embedded in RPA+", "program": "dft", "how": "The value in RPA+ on HSE06's orbitals, plus the change when coupled cluster with singles, doubles and perturbative triples replaces it for 62 electrons on and around 1 Br, 7 C and 4 Si, in the same cell and at the same k-point. It keeps about 8 to 11 virtual natural orbitals for each occupied one, with an MP2 correction for more. The rest of the crystal stays in RPA+.", "known_error": "It wasn't checked on this sort of defect, and was no nearer than r²SCAN to other guests' measured barriers. A larger region or more virtual orbitals moved it by up to 0.03 eV in five simple closed-shell hops.", "doubts": ["Some of these results are doubtful; see the notes after them."], "barrier_eV": 1.51, "each_run_with_its_scf_and_rpa": ["72.2 minutes on 32 vCPUs, with 42 GiB", "72.1 minutes on 32 vCPUs, with 42 GiB"], "notes_on_the_results": {"doubts": ["The region's orbitals weren't clearly set apart from the rest in both structures, so the two regions may not be alike."]}}], "warnings_in_those_runs": {"correlation_precision": "With these settings, the correlated method runs partly below double precision."}, "structures": {"about": "r²SCAN's places in the smaller cell, in Å, of the atoms near the change, at the minimum and then at the saddle, where like atoms are paired by nearness. The saddle needn't lie beside the minimum, so the arrows needn't show a single hop, and an atom's periodic image may be nearer to the guest than the place that is shown. A star marks CCSD(T)'s region.", "unit_cell_ang": [[4.356, 0.0, 0.0], [0.0, 4.356, 0.0], [0.0, 0.0, 4.356]], "supercell_ang": [[0.0, 8.713, 8.713], [8.713, 0.0, 8.713], [8.713, 8.713, 0.0]], "atoms": ["Br* 0.00 0.00 0.00 → -0.63 -0.08 0.11", "C* -1.24 -1.24 0.35 → -0.86 -1.78 0.06", "Si* -2.08 0.23 1.24 → -2.22 0.64 1.39", "Si* -2.00 -2.01 -1.10 → -2.01 -2.16 -1.18", "Si* 0.23 -2.09 1.24 → 0.38 -2.22 1.20", "C* -3.09 -0.86 2.28 → -3.00 -0.81 2.18", "C* -2.97 1.34 0.00 → -3.07 1.47 0.00", "C* -0.83 1.36 2.20 → -0.83 1.49 2.27", "Si* 0.75 0.75 -1.76 → 0.62 0.66 -1.47", "C* 1.58 1.58 -0.06 → 1.48 1.49 -0.04", "C* -3.05 -3.05 0.02 → -3.09 -3.10 -0.01", "C* -0.86 -3.09 2.28 → -0.82 -3.12 2.29", "C -0.80 -2.97 -2.18 → -0.81 -3.08 -2.27", "C 1.34 -2.97 0.00 → 1.47 -3.10 -0.01", "Si -4.10 0.28 3.29 → -4.10 0.28 3.29", "Si -4.07 2.46 1.08 → -4.13 2.53 1.09", "C 1.36 -0.83 2.19 → 1.33 -0.84 2.14", "Si -1.89 2.47 3.27 → -1.90 2.53 3.32", "Si 2.50 0.30 1.08 → 2.46 0.27 1.06", "Si 0.30 2.50 1.08 → 0.30 2.53 1.09", "Si -1.93 -4.12 1.10 → -1.92 -4.11 1.10", "Si 0.27 -4.08 -1.09 → 0.30 -4.10 -1.11", "C -0.80 1.49 -2.34 → -0.80 1.47 -2.28", "C 1.49 -0.80 -2.35 → 1.39 -0.81 -2.21", "Si -4.11 -1.93 1.10 → -4.08 -1.92 1.06", "Si -1.93 -1.93 3.32 → -1.87 -1.92 3.26", "Si -4.08 0.27 -1.09 → -4.08 0.28 -1.08", "C -2.96 -0.80 -2.18 → -2.94 -0.82 -2.14", "Si 0.27 0.27 3.29 → 0.26 0.28 3.26", "C -5.15 1.37 2.17 → -5.16 1.37 2.18", "Si -1.87 2.45 -1.09 → -1.90 2.51 -1.11", "C -2.97 3.55 2.17 → -3.00 3.57 2.19", "C -2.98 1.37 4.35 → -2.99 1.37 4.35", "Si 2.45 -1.87 -1.10 → 2.47 -1.92 -1.07"]}, "run_times": ["r²SCAN single point, in the DFT code, 3 runs (129 atoms): 9 to 11 s each on 16 vCPUs (AMD EPYC).", "HSE06 single point, in the DFT code, 2 runs (129 atoms): 46 to 49 s each on 16 vCPUs (AMD EPYC).", "RPA+ single point on r²SCAN's orbitals, in the DFT code, 2 runs (129 atoms): 1,400 to 1,406 s each on 32 vCPUs (AMD EPYC).", "RPA+ single point on HSE06's orbitals, in the DFT code, 2 runs (129 atoms): 1,622 to 1,850 s each on 32 vCPUs (AMD EPYC).", "CCSD(T) within RPA+ single point on HSE06's orbitals, in the DFT code, 2 runs (129 atoms): 4,325 to 4,337 s each on 32 vCPUs (AMD EPYC)."]}